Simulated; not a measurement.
{"formula": "Ta3NbC4", "space_group": "Cmmm", "property": "surface energy and work function", "of": {"face": "(0 1 0)", "terminations": ["Ta2C2, with TaNbC2 at 2.23 Å beneath it as cut", "TaNbC2, with Ta2C2 at 2.23 Å beneath it as cut"]}, "method": {"name": "r²SCAN on a slab", "program": "dft", "known_error": "In our r²SCAN tests, work functions were 0.2 eV too low on average and up to 0.7 (37 faces of 16 crystals), and five elements' mean surface energies within 21% of measurement; compounds' are untested."}, "notes": ["The surface stress is rough: in our test on one face of a metal, it went from 0.8 to 1.9 N/m with the mesh and the thickness.", "The cut breaks 20.1 Ta–Nb (3.16 Å), 20.1 Ta–Ta (3.16 Å), 15.0 Ta–C (2.22 to 2.23 Å) and 5.0 Nb–C (2.25 Å) bonds per nm², for the two new faces together.", "The slab's two sides differ, so its energy and stress are their means, and any pair of numbers is in the order of the terminations.", "The slab is bare and stoichiometric. A learned potential (PET-OMat) chose its cut and starting positions, from which r²SCAN relaxed it, with its middle held. A reconstruction may have been missed, and no other thickness was tried.", "The values leave out spin–orbit coupling."], "structure": {"cell": {"a": 6.315, "b": 8.939, "c": 3.159}, "sites": [["Ta", "2a", 0, 0, 0], ["Ta", "4f", 0.25, 0.25, 0.5], ["Nb", "2b", 0.5, 0, 0], ["C", "4h", 0.2469, 0, 0.5], ["C", "4i", 0, 0.2483, 0]], "relaxed_in": "r²SCAN", "starting_structure": "a calculated one from the Alexandria database", "slab": {"atoms": 24, "thickness_A": 13.4, "surface_cell": {"a": 3.16, "b": 6.31, "gamma": 90.0}}}, "values": {"mean_surface_energy_J_per_m2": 1.61, "work_function_eV": [3.63, 3.55], "mean_tensile_surface_stress_averaged_over_directions_N_per_m": 3.8, "outer_atoms_move_out_from_slab_middle_A": [{"C": 0.05, "Ta": -0.15}, {"C": 0.04, "Ta": -0.15, "Nb": -0.14}]}, "ground_state": {"method": "r²SCAN", "program": "dft", "energy_above_hull_meV_per_atom": 9, "magnetic_order": "none"}, "run_times": {"this_property": ["The learned potential PET-OMat, first guess at the structure, which DFT may not use (8 atoms): 8 s on 4 vCPUs (Intel Xeon).", "The learned potential PET-OMat, screening and relaxations of candidate slabs, 3 runs (at most 112 atoms): from 21 s (1 face) to 1.8 min (13 faces) on 16 vCPUs, summing to 3.2 min.", "r²SCAN relaxation in a fixed cell (24 atoms, 72 k-points, cell with vacuum, 7 steps): 83 s on 4 vCPUs (Intel Xeon 6975P-C).", "r²SCAN single point, 3 runs: from 19 s (8 atoms, 2,430 k-points) to 2.1 min (24 atoms, 162 k-points, cell with vacuum) on 4 vCPUs, summing to 4.2 min.", "r²SCAN relaxation in a fixed cell, 2 runs (36 k-points, cell with vacuum): 39 s (40 atoms, 7 steps) and 59 s (48 atoms, 5 steps) on 16 vCPUs (AMD EPYC).", "r²SCAN single point, 3 runs: from 18 s (16 atoms, 1,053 k-points) to 72 s (48 atoms, 81 k-points, cell with vacuum) on 16 vCPUs (AMD EPYC), summing to 2.0 min.", "Together these used 2.2 vCPU-hours.", "These runs were for 3 cuts of its faces together."]}}